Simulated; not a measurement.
{"formula": "TiSnNbO6", "space_group": "P-31c", "property": "relaxed structure and formation energy", "method": {"name": "r²SCAN+U (U = 1.4 eV on Ti)", "program": "dft", "known_error": "On oxides and halides with a U in our tests, it missed measured formation enthalpies by 0.03 eV per atom and volumes by 1% on average. Its competing phases and elements may have used any of our builds. Put on one zero, their energies agreed within 0.13 meV per atom in nine of ten, but about one magnetic run in fifty ended in another state."}, "notes": ["A learned potential took the relaxation's first steps, and DFT finished it. No distortion of lower symmetry was looked for, except any that an order of spins or orbitals brings, so the crystal may be unstable against one.", "The values with spin–orbit coupling rest on a further run, with no atom moved. All the others leave it out.", "The hull is built from a list of measured and predicted phases of these elements, in the same method. Most of those were relaxed by a learned potential and then loosely by DFT, which in a few left the potential's cell as it was.", "The energies of the metals with a U, and of O₂, F₂ and Cl₂, each have a shift that is fitted to measured formation enthalpies.", "The states at the Fermi level are averaged over about 0.1 eV.", "Our list of phases has no other structure of this formula, so none was compared."], "caution": "Some of these results are doubtful; see the notes after them.", "structure": {"cell": {"a": 5.108, "c": 9.145}, "sites": [["Ti", "2c", "1/3", "2/3", 0.25], ["Sn", "2b", 0, 0, 0], ["Nb", "2d", "2/3", "1/3", 0.25], ["O", "12i", 0.0031, 0.3475, 0.1313]], "relaxed_in": "r²SCAN+U (U = 1.4 eV on Ti)", "before_relaxation": {"source": "a calculated one from the Alexandria database", "space_group": "P-31c", "cell": {"a": 5.177, "c": 9.356}, "sites": [["Ti", "2c", "1/3", "2/3", 0.25], ["Sn", "2b", 0, 0, 0], ["Nb", "2d", "2/3", "1/3", 0.25], ["O", "12i", 0.0052, 0.3528, 0.1327]]}}, "values": {"formation_energy_eV_per_atom": -2.663, "energy_above_hull_meV_per_atom": 108, "band_gap_eV": 0.0, "states_at_fermi_level_per_eV_per_atom": 0.2, "unenhanced_sommerfeld_coefficient_mJ_per_K2_per_mol_of_atoms": 0.48, "density_g_per_cm3": 5.71, "volume_Å3_per_atom": 11.48, "magnetic_order": "none", "formation_energy_with_spin_orbit_eV_per_atom": -2.66, "band_gap_with_spin_orbit_eV": 0.0, "states_at_fermi_level_with_spin_orbit_per_eV_per_atom": 0.2, "dimensions_of_bonding": 3, "is_polar": false, "nearest_neighbours_Å": {"Ti–O": 1.98, "Nb–O": 2.0, "Sn–O": 2.14}, "neighbours": {"Ti": "6 O at 1.98 Å [TiO₆ octahedron, angles 85 to 93°]", "Sn": "6 O at 2.14 Å [SnO₆ octahedron]", "Nb": "6 O at 2.00 Å [NbO₆ octahedron, angles 84 to 93°]", "O": "1 Ti at 1.98 Å, 1 Nb at 2.00 Å and 1 Sn at 2.14 Å"}, "shortest_distances_of_other_pairs_Å": {"Ti–Nb": 2.95, "Ti–Sn": 3.73, "Sn–Nb": 3.73}, "lowest_mixture_of_other_formulas": [{"formula": "SnNb2O6", "space_group": "C2/c", "share_of_atoms": 0.5, "formation_energy_eV_per_atom": -2.686, "structure_is_from": "the Materials Project"}, {"formula": "TiO2", "space_group": "I4_1/amd", "share_of_atoms": 0.333, "formation_energy_eV_per_atom": -3.301, "structure_is_from": "the Materials Project"}, {"formula": "SnO2", "space_group": "P4_2/mnm", "share_of_atoms": 0.167, "formation_energy_eV_per_atom": -1.968, "structure_is_from": "the Materials Project"}], "energy_above_that_mixture_meV_per_atom": 108}, "notes_on_the_results": {"notes": ["Through its 6 O, Ti shares edges with 3 Nb, and corners with 6 Sn. Through its 6 O, Sn shares corners with 6 Ti and 6 Nb. Through its 6 O, Nb shares edges with 3 Ti, and corners with 6 Sn.", "The formation energy is relative to Ti's fitted energy, grey Sn, bcc Nb and O₂'s fitted energy.", "The TiO₂ in the mixture lies 8 meV per atom below its usual form, which is in space group P4_2/mnm (COD 9001681).", "No lower state came from starting with parallel or opposed spins.", "Occupations of the d shells' natural orbitals, out of 1 for each spin, with U = 1.4 eV on Ti: Ti, 0.28 × 2, 0.20 × 2, 0.16 in both spins.", "Its electrons could fill whole bands, but these overlap the next by at least 1.20 eV.", "The crystal comes out as a metal with its U, which suits insulators: a U favours moments, and an order of charges or orbitals that would open a gap can be missed."]}, "run_times": {"relaxation_and_ground_state": ["The learned potential PET-MAD, first guess at the structure, which DFT may not use (18 atoms): 16 s on 4 vCPUs (AMD EPYC).", "r²SCAN+U single point, 3 runs (18 atoms): from 11 s (48 k-points, spin-polarised) to 13 s (192 k-points, light settings) on 4 vCPUs (AMD EPYC), summing to 35 s.", "r²SCAN+U single point, 13 runs: from 7 s (18 atoms, 196 k-points, spin-polarised, light settings) to 29 s (36 atoms, 96 k-points, spin-polarised, light settings) on 16 vCPUs (AMD EPYC), summing to 3.0 min.", "r²SCAN+U relaxation (18 atoms, 256 k-points, 6 steps): 15 s on 16 vCPUs (AMD EPYC).", "r²SCAN+U single point with band energies (18 atoms, 600 k-points, bands at 144 k-points): 15 s on 16 vCPUs (AMD EPYC).", "r²SCAN+U single point with density of states (18 atoms, 144 k-points, 1,152-point k-mesh for the density of states): 7 s on 16 vCPUs (AMD EPYC).", "r²SCAN+U+SOC single point with density of states (18 atoms, 144 k-points, 1,152-point k-mesh for the density of states): 52 s on 16 vCPUs (AMD EPYC).", "Together these used 74 vCPU-minutes."]}}